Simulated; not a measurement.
{"formula": "C10S2Cl6", "space_group": "Pc", "property": "effective masses", "method": {"name": "r²SCAN+rVV10 without spin–orbit coupling or phonons, as the bare bands' conductivity masses, averaged over each edge's carriers at 300 K", "program": "The DFT code and BoltzTraP2 26.3.1"}, "notes": ["A carrier's mass is the harmonic mean over directions.", "The distance to the next band is the least at one k-point, among the states within 0.1 eV of the edge.", "A density-of-states mass gives the effective density of states at 300 K, and can lie under the conductivity mass where a band isn't parabolic.", "The remaining notes are on the crystal's structure and ground state.", "In a crystal of molecules, the gap in r²SCAN+rVV10 was typically 35 to 45% narrower than by G₀W₀ in our tests."], "structure": {"cell": {"a": 10.621, "b": 3.775, "c": 17.59, "beta": 120.99}, "sites": [["C", "2a", 0, 0.0169, 0], ["C", "2a", 0.037, 0.2738, 0.1379], ["C", "2a", 0.0927, 0.1359, 0.0875], ["C", "2a", 0.567, 0.3138, 0.0103], ["C", "2a", 0.6369, 0.1858, 0.9682], ["C", "2a", 0.6526, 0.4498, 0.0967], ["C", "2a", 0.7913, 0.1795, 0.0123], ["C", "2a", 0.8056, 0.4559, 0.1408], ["C", "2a", 0.8503, 0.0351, 0.9635], ["C", "2a", 0.882, 0.3095, 0.1009], ["S", "2a", 0.5399, 0.0256, 0.8602], ["S", "2a", 0.7275, 0.1189, 0.3573], ["Cl", "2a", 0.067, 0.1539, 0.4374], ["Cl", "2a", 0.1648, 0.3868, 0.2454], ["Cl", "2a", 0.2779, 0.1071, 0.1301], ["Cl", "2a", 0.379, 0.2995, 0.9557], ["Cl", "2a", 0.5621, 0.388, 0.6466], ["Cl", "2a", 0.8936, 0.3456, 0.7434]], "relaxed_in": "r²SCAN+rVV10", "starting_structure": "a calculated one from the Materials Cloud three-dimensional crystals database, as copied in the data set Massive Atomic Diversity"}, "values": {"electron_mass_mₑ": 4.9, "electron_masses_by_direction_mₑ": {"along b": 2.6, "at 13° from c": 5.5, "at 13° from the normal to the bc plane": 20}, "electron_density_of_states_mass_mₑ": 5.4, "effective_density_of_conduction_states_at_300_K_per_cm3": 3.2e+20, "conduction_bottom_at": "Γ", "distance_to_the_next_conduction_band_eV": 0.0, "hole_mass_mₑ": 15, "hole_masses_by_direction_mₑ": {"along c": 8.3, "along b": 19, "normal to the bc plane": 40}, "hole_density_of_states_mass_mₑ": 13, "effective_density_of_valence_states_at_300_K_per_cm3": 1.2e+21, "valence_top_at": "Γ", "distance_to_the_next_valence_band_eV": 0.0}, "ground_state": {"method": "r²SCAN+rVV10", "program": "dft", "energy_above_hull_meV_per_atom": 144, "magnetic_order": "none"}, "notes_on_the_results": {"on_the_method": {"known_error": "We have no test on crystals of molecules or on bands as narrow as its electrons' and holes', whose masses depend strongly on the functional, and whose real carriers often hop as small polarons."}}, "run_times": {"this_property": ["r²SCAN+rVV10 single point with band energies, 6 runs (36 atoms, 18 k-points): from 14 s (bands at 1 k-point) to 3.3 min (bands at 192 k-points) on 16 vCPUs (Intel Xeon), summing to 9.6 min.", "BoltzTraP2, band interpolation and Boltzmann transport (36 atoms, 6 bands, 275 irreducible k-points): 5 s on 4 vCPUs (AMD EPYC).", "Together these used 2.6 vCPU-hours."]}}